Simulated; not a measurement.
{"material": "H-MoSeTe (Te–Mo–Se from the bottom) on H-MoSeTe (Se–Mo–Te from the bottom), parallel", "series": ["One layer on H-MoSeTe (Se–Mo–Te from the bottom), parallel, on a common lattice: the upper layer changes", "H-MoSeTe (Te–Mo–Se from the bottom) on one layer, parallel, on a common lattice: the lower layer changes", "Bilayers of one compound, trigonal prismatic (H), in which one layer is the mirror image of the other: the compound changes"], "method": "Plane-wave PAW DFT in VASP, with static nuclei and a dipole correction, for a free-standing stack. It's relaxed in r²SCAN+rVV10 at 380 eV and 12×12 k-points, and again in each of rev-vdW-DF2, optB86b-vdW and LDA, on that method's own lattice. The lattice is the lone layer's. HSE06-D3(BJ) gives single points on the r²SCAN+rVV10 structures, at 350 eV and 9×9 k-points. Levels are generalised Kohn–Sham ones, on the mesh and the lines of symmetry, or for HSE06 on its mesh and at the main method's edges and valleys. Spin–orbit coupling is left out unless it's named, and starts with spin were tried in r²SCAN+rVV10. Each layer's type of structure is assumed, and it may never have been made in that form. The whole upper layer is shifted along the cell's long diagonal, and at each shift only its mean place in the plane is held. Each stacking keeps its symmetry, which in the hollows is threefold. Barriers and stresses are read from a Fourier series through those energies and slopes. Real bilayers switch by moving their walls, so the barrier gives no coercive field. The FFT grids are set by hand, so that compared runs share them, and VASP warns wherever one is under its accurate size.", "definitions": "In the eclipsed stacking the facing anions lie over each other, and the hollow ones are a third and two thirds of the cell's long diagonal from it. A stacking's letters are its planes' sites from the bottom, with capitals for the anions and a space between layers. Two layers are parallel if the sites run the same way from the first plane of each to its second. The binding energy is against the layers alone on the same lattice, per area of one interface, and a spacing is between the facing planes of atoms. The potential's step is the electrostatic potential in the vacuum above less that below, and so is positive where the dipole points up. An electron's vacuum level is that much higher below than above. The polarisation is the dipole per area, which is ε₀ times the step. The moved electrons are those that cross the middle of a gap as the layers are put together.", "known_errors": ["Against measurements, r²SCAN+rVV10's mean absolute error, as a share of their mean, is 16% for the steps of BN's and four dichalcogenides' parallel stacks of 2 to 6 layers (chiefly Wang et al., arXiv:2108.07659, and Cao et al., arXiv:2407.20303; 14 values, mostly too low; 18% in changes between like cases, with 13 of 16 the right way; mark met); 2.8% for a BN bilayer's steps up to 1.7 GPa (arXiv:2609.30491; 5 values, mostly too high; 13% in changes between like cases, with 10 of 10 the right way; mark met); 6% for the splittings at K between the layers of WSe₂ (2 values; 36% in changes between like cases, with 1 of 1 the right way; mark met); 7% for bilayers' shear modes (10 values, mostly too low; 29% in changes between like cases, with 4 of 4 the right way; mark met); 6% for their breathing modes (7 values, mostly too low; 48% in changes between like cases, with 5 of 5 the right way; mark met); 51% for a shear wall's width in WS₂ (Weston et al., arXiv:1911.12664, who don't define it; 1 value, too high; mark missed); 0.3% for hexagonal layers' lattice constants, against their bulk crystals' (11 values, mostly too high; 2.2% in changes between like cases, with 53 of 53 the right way; mark met); 1.6% for the distances between layers' middles, against their bulk crystals' (13 values, mostly too high; 3.4% in changes between like cases, with 67 of 67 the right way; mark met). The marks are our own, and were set beforehand.", "Barriers and binding energies weren't checked against measurements. In an early sample of these bilayers, the bridge's energy differs from the RPA's by 6% (40 cases, and 30% at worst) in r²SCAN+rVV10, and by 77% (40 cases, mostly above, and 124% at worst) in HSE06-D3(BJ). Neither the RPA nor HSE06-D3(BJ) has its own spacings, on which that energy depends steeply.", "The LDA has no long-range dispersion. Its binding energies in an early sample of bilayers differ from r²SCAN+rVV10's by 34% (144 cases, mostly below, and 50% at worst).", "In an early sample, Quantum ESPRESSO differs from VASP by 7% (47 cases, mostly below, and at worst −9.9 against +1.9 mV) in the step, and 11% (56 cases, mostly below, and 18% at worst) in the bridge's energy. Each such percentage is the sum of the differences' sizes over the sum of the values'. A later case can differ by more than the sample's worst.", "A Janus layer's own step differs between the codes through Quantum ESPRESSO's potentials, which were made for PBE. In one MoSSe layer its step is 11% under VASP's with PseudoDojo's and 5% over with SG15's, while harder potentials move VASP's by under 2%.", "Band edges and gaps weren't checked against measurements. These methods' gaps, HSE06's included, are usually under a free layer's quasiparticle gap."], "layers_from_the_bottom": [{"layer": "H-MoSeTe (Se–Mo–Te from the bottom)", "structure": "trigonal prismatic (H)", "r²SCAN+rVV10": {"own_lattice_constant_A": 3.418, "strain_percent": 0.0, "size_of_its_own_step_V": 0.788}}, {"layer": "H-MoSeTe (Te–Mo–Se from the bottom)", "structure": "trigonal prismatic (H)", "r²SCAN+rVV10": {"own_lattice_constant_A": 3.418, "strain_percent": 0.0, "size_of_its_own_step_V": 0.788}}], "symmetry": "The two hollow stackings are each other's mirror images, with the same energy and opposite dipoles. So only the first is listed, and the bridge and the eclipsed stacking have no vertical dipole.", "lattice_constant_A": {"r²SCAN+rVV10": 3.418, "rev-vdW-DF2": 3.409, "optB86b-vdW": 3.405, "LDA": 3.355}, "binding_energy_in_the_lower_hollow_meV_per_A2": {"r²SCAN+rVV10": 20.7, "LDA": 12.31}, "stackings": {"first hollow": {"sites": "AbA BcB", "spacing_A": {"r²SCAN+rVV10": 3.679, "rev-vdW-DF2": 3.546, "optB86b-vdW": 3.551, "LDA": 3.455}, "potential's_step_mV": {"r²SCAN+rVV10": -29.7, "rev-vdW-DF2": -33.1, "optB86b-vdW": -31.5, "LDA": -37.9, "HSE06-D3(BJ)": -29.4}, "upward_force_left_on_the_upper_layer_eV_per_A_per_cell": {"HSE06-D3(BJ)": -0.19}, "electrons_moved_up_1e12_per_cm2": {"r²SCAN+rVV10": [0.79]}, "rise_of_the_mean_potential_at_the_atoms_between_the_layers_mV": {"r²SCAN+rVV10": -26.7, "rev-vdW-DF2": -29.0, "rev-vdW-DF2 with spin–orbit coupling": -30.0, "optB86b-vdW": -27.8, "LDA": -32.4, "HSE06": -27.1}, "shear_mode_of_rigid_layers_per_cm": {"r²SCAN+rVV10": 14.0, "optB86b-vdW": 15.6, "LDA": 17.3}, "breathing_mode_of_rigid_layers_per_cm": {"r²SCAN+rVV10": 24.4, "rev-vdW-DF2": 25.7, "optB86b-vdW": 25.5, "LDA": 25.5}, "gap_eV": {"r²SCAN+rVV10": 1.329, "rev-vdW-DF2": 1.15, "rev-vdW-DF2 with spin–orbit coupling": 1.044, "optB86b-vdW": 1.155, "LDA": 1.175, "HSE06": 1.65}, "valence_and_conduction_edges_against_the_vacuum_above_eV": {"r²SCAN+rVV10": [-5.753, -4.423], "rev-vdW-DF2": [-5.714, -4.564], "rev-vdW-DF2 with spin–orbit coupling": [-5.603, -4.559], "optB86b-vdW": [-5.663, -4.509], "LDA": [-5.76, -4.585], "HSE06": [-5.909, -4.26]}, "their_places": {"r²SCAN+rVV10": ["K, with 1% and 99% on the layers from the bottom", "0.58 of the way from Γ to K, with 58% and 42% on the layers from the bottom"], "rev-vdW-DF2 with spin–orbit coupling": ["K, with 2% and 98% on the layers from the bottom", "0.61 of the way from Γ to K, with 58% and 42% on the layers from the bottom"], "HSE06": ["K, with 1% and 99% on the layers from the bottom", "0.58 of the way from Γ to K, with 57% and 43% on the layers from the bottom"]}, "splitting_of_the_top_two_filled_levels_at_K_meV": {"r²SCAN+rVV10": 39.0, "rev-vdW-DF2": 47.0, "rev-vdW-DF2 with spin–orbit coupling": 51.0, "optB86b-vdW": 45.0, "LDA": 58.0, "HSE06": 40.0}}, "bridge": {"sites": "midway between the hollows", "energy_over_the_first_hollow_meV_per_cell": {"r²SCAN+rVV10": 14.48, "LDA": 19.59, "HSE06-D3(BJ)": 34.23}, "spacing_A": {"r²SCAN+rVV10": 3.797, "LDA": 3.617}, "upward_force_left_on_the_upper_layer_eV_per_A_per_cell": {"HSE06-D3(BJ)": -0.176}}, "eclipsed": {"sites": "AbA AbA", "energy_over_the_first_hollow_meV_per_cell": {"r²SCAN+rVV10": 68.89, "LDA": 70.9, "HSE06-D3(BJ)": 152.02}, "spacing_A": {"r²SCAN+rVV10": 4.286, "rev-vdW-DF2": 4.18, "optB86b-vdW": 4.182, "LDA": 4.211}, "upward_force_left_on_the_upper_layer_eV_per_A_per_cell": {"HSE06-D3(BJ)": -0.136}}}, "sliding_between_the_hollows": {"change_in_the_step_from_the_first_to_the_second_mV": {"r²SCAN+rVV10": 59.4, "rev-vdW-DF2": 66.1, "optB86b-vdW": 63.0, "LDA": 75.7, "HSE06-D3(BJ)": 58.9}, "half_the_change_in_polarisation_pC_per_m": {"r²SCAN+rVV10": 0.263, "rev-vdW-DF2": 0.293, "optB86b-vdW": 0.279, "LDA": 0.335, "HSE06-D3(BJ)": 0.261}, "methods_agree_on_that_change's_sign": "yes", "barrier_from_the_lower_hollow_meV_per_cell": {"r²SCAN+rVV10": 14.48, "LDA": 19.59}, "barrier_from_the_lower_hollow_meV_per_A2": {"r²SCAN+rVV10": 1.43, "LDA": 2.01}, "largest_shear_stress_out_of_the_lower_hollow_MPa": {"r²SCAN+rVV10": 365.0, "LDA": 530.0}}, "lone_wall_between_opposite_domains": {"model": "These are worked out from each method's sliding curve and the layer's stiffness, by the continuum Frenkel–Kontorova model of two flat sheets that share the strain, and not from a cell with a wall in it. A shear wall runs along the slip, and a tensile one across it. The width is the slip over its steepest gradient.", "layer's_C11_and_C12_N_per_m": {"r²SCAN+rVV10": [104.8, 23.0], "rev-vdW-DF2": [101.2, 21.3], "optB86b-vdW": [102.0, 21.4], "LDA": [110.0, 22.2]}, "shear_wall's_energy_eV_per_nm": {"r²SCAN+rVV10": 0.795, "optB86b-vdW": 0.865, "LDA": 0.967}, "shear_wall's_width_nm": {"r²SCAN+rVV10": 4.17, "optB86b-vdW": 3.76, "LDA": 3.58}, "tensile_wall's_energy_eV_per_nm": {"r²SCAN+rVV10": 1.272, "optB86b-vdW": 1.376, "LDA": 1.532}, "tensile_wall's_width_nm": {"r²SCAN+rVV10": 6.67, "optB86b-vdW": 5.98, "LDA": 5.66}}, "r²SCAN+rVV10_along_the_long_diagonal": {"shift_from_the_eclipsed_stacking_A": [0.0, 0.987, 1.974, 2.467, 2.96], "energy_meV_per_cell": [68.89, 42.44, 0.0, 8.19, 14.48], "spacing_A": [4.286, 4.021, 3.679, 3.735, 3.797], "potential's_step_mV": [0.0, -4.6, -29.7, -19.0, 0.0]}, "r²SCAN+rVV10_structure_in_the_first_hollow": {"cell_A": [[2.9605, -1.7092, 0.0], [2.9605, 1.7092, 0.0], [0.0, 0.0, 25.0]], "fractional_positions": {"Se": "0.0000 0.0000 0.2879; 0.3333 0.3333 0.7121", "Mo": "0.3333 0.3333 0.3522; 0.6667 0.6667 0.6478", "Te": "0.0000 0.0000 0.4264; 0.3333 0.3333 0.5736"}}, "run_times": ["r²SCAN+rVV10 relaxation in VASP, 7 runs (3 to 6 atoms): 88 to 462 s each on 8 vCPUs (AMD EPYC).", "r²SCAN+rVV10 relaxation in VASP, 4 runs (6 atoms): 293 to 486 s each on 16 vCPUs (AMD EPYC, Intel Xeon).", "r²SCAN+rVV10 single point and bands in VASP (6 atoms): 194 s on 16 vCPUs (AMD EPYC).", "r²SCAN+rVV10 single points in VASP (6 atoms): 361 s on 8 vCPUs (AMD EPYC).", "rev-vdW-DF2 relaxation in VASP, 9 runs (3 to 6 atoms): 34 to 175 s each on 8 vCPUs (AMD EPYC, Intel Xeon).", "rev-vdW-DF2 single point and bands in VASP (6 atoms): 74 s on 8 vCPUs (Intel Xeon).", "rev-vdW-DF2 single point and bands with spin–orbit coupling in VASP (6 atoms): 431 s on 16 vCPUs (AMD EPYC).", "rev-vdW-DF2 single points in VASP (6 atoms): 235 s on 8 vCPUs (AMD EPYC).", "optB86b-vdW relaxation in VASP, 9 runs (3 to 6 atoms): 35 to 289 s each on 8 vCPUs (AMD EPYC, Intel Xeon).", "optB86b-vdW single point and bands in VASP (6 atoms): 102 s on 8 vCPUs (AMD EPYC).", "optB86b-vdW single points in VASP (6 atoms): 205 s on 8 vCPUs (AMD EPYC).", "LDA relaxation in VASP, 9 runs (3 to 6 atoms): 22 to 230 s each on 8 vCPUs (AMD EPYC, Intel Xeon).", "LDA single point and bands in VASP (6 atoms): 55 s on 8 vCPUs (AMD EPYC).", "LDA single points in VASP (6 atoms): 187 s on 8 vCPUs (AMD EPYC).", "HSE06-D3(BJ) single point in VASP, 3 runs (6 atoms): 496 to 898 s each on 32 vCPUs (AMD EPYC).", "r²SCAN+rVV10 single points with spin in VASP (6 atoms): 330 s on 8 vCPUs (AMD EPYC).", "r²SCAN+rVV10 single points of the layers, together and alone, in VASP (6 atoms): 249 s on 8 vCPUs (AMD EPYC)."]}